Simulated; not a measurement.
{"formula": "FeGa2S4", "space_group": "I-42m", "property": "phonon spectrum", "method": {"name": "harmonic phonons by finite displacements in r²SCAN", "program": "The DFT code for the forces and phonopy 4.13 for the interpolation, with our own scripts for the force constants and sums", "known_error": "In our tests of r²SCAN on magnetic insulators, mostly with a U, the highest optical frequency at Γ, without any longitudinal shift, was typically 1% from the measured one and at worst 35% (17 crystals), and the entropy, which lacks the spins' part, up to 22% too low (4)."}, "notes": ["The force constants are from frozen waves at 6 distinct wavevectors, on a superlattice that is at least 10 Å across. One 10.5 Å across wasn't run, since it might have passed our limits on one calculation's memory, time or number of runs.", "Its magnetic state has less symmetry than its space group, as has any distortion that comes with it, which can split modes, and where it makes two kinds of one named point, the softer is listed.", "The LO–TO splitting is from Born charges and ε∞ found by perturbation theory with PBEsol+U, on the crystal as relaxed in PBEsol+U, with a U of 3.5 eV on Fe, so the longitudinal modes and the highest frequency are less sure than the rest.", "The optical frequencies at Γ are without the shift of the longitudinal modes.", "The sums over the modes are given whether or not the crystal survives to each temperature, and leave out anharmonicity, thermal expansion and the spins' part.", "An instability between the calculated wavevectors could be missed, as could a weak one to a uniform strain.", "The Debye temperature is that of a Debye spectrum with the same mean frequency, and can lie far from the usual one, which rests on the sound waves.", "The dispersion's lines are in the reciprocal axes of the conventional cell, and run from Γ up to the wave that doubles the primitive cell. A point with * is interpolated, which is least sure for the lowest branches, and can make a real mode imaginary. At ζ = 0 the longitudinal modes have their shift for that direction. The moments make some equivalent directions unlike. Each line is only one of those, and its indices don't say which.", "Wavevectors q are in the reciprocal axes of the conventional cell.", "The remaining notes are on the crystal's structure and ground state.", "r²SCAN can choose the wrong magnetic order, or give one to a crystal that really has none."], "caution": "The crystal's structure or ground state is in some doubt; see the notes after the results.", "structure": {"cell": {"a": 5.178, "c": 10.967}, "sites": [["Fe", "2a", 0, 0, 0], ["Ga", "4d", 0, 0.5, 0.25], ["S", "8i", 0.2437, 0.2437, 0.3759]], "relaxed_in": "r²SCAN", "starting_structure": "a calculated one from the Alexandria database"}, "values": {"has_imaginary_modes": false, "highest_frequency_cm-1": 392, "optical_frequencies_at_gamma_cm-1": [107, 107, 116, 148, 148, 172, 221, 270, 270, 300, 324, 324, 335, 335, 336, 336, 352, 364], "highest_longitudinal_frequency_at_gamma_cm-1": 392, "frequencies_at_zone_boundary_cm-1": {"q = (1/2, 0, 1/2)": [64, 88, 103, 112, 117, 126, 135, 144, 159, 227, 246, 269, 282, 328, 329, 339, 340, 343, 346, 365, 367], "q = (1/2, 1/2, 0)": [64, 70, 76, 88, 107, 112, 112, 154, 185, 252, 263, 267, 286, 318, 321, 336, 337, 339, 342, 356, 372], "q = (0, 0, 1)": [68, 68, 98, 99, 104, 105, 138, 142, 142, 239, 268, 274, 274, 328, 328, 333, 333, 347, 348, 350, 392]}, "dispersion_cm-1": {"(ζ, 0, 0)": {"ζ = 0": [0, 0, 0, 107, 111, 116, 148, 149, 172, 221, 270, 273, 300, 324, 335, 335, 336, 336, 352, 364, 372], "ζ = 1/4*": [47, 58, 67, 103, 120, 125, 136, 144, 170, 220, 262, 270, 294, 326, 331, 336, 338, 343, 347, 363, 372], "ζ = 1/2*": [73, 86, 92, 112, 120, 127, 140, 141, 159, 226, 247, 269, 281, 329, 330, 339, 340, 344, 347, 361, 369], "ζ = 3/4*": [75, 84, 94, 100, 106, 125, 142, 143, 146, 240, 249, 274, 275, 328, 330, 337, 337, 346, 347, 358, 377], "ζ = 1": [68, 68, 98, 99, 104, 105, 138, 142, 142, 239, 268, 274, 274, 328, 328, 333, 333, 347, 348, 350, 392]}, "(ζ, ζ, 0)": {"ζ = 0": [0, 0, 0, 107, 111, 116, 148, 149, 172, 221, 270, 273, 300, 324, 335, 335, 336, 336, 352, 364, 372], "ζ = 1/8*": [27, 36, 58, 103, 117, 120, 142, 145, 172, 221, 266, 272, 297, 323, 332, 334, 338, 340, 348, 363, 374], "ζ = 1/4*": [48, 72, 93, 94, 116, 124, 127, 140, 176, 226, 261, 272, 290, 322, 329, 335, 338, 342, 345, 360, 375], "ζ = 3/8*": [60, 81, 92, 94, 99, 114, 117, 149, 182, 240, 264, 271, 285, 320, 325, 336, 338, 339, 342, 357, 374], "ζ = 1/2": [64, 70, 76, 88, 107, 112, 112, 154, 185, 252, 263, 267, 286, 318, 321, 336, 337, 339, 342, 356, 372]}, "(0, 0, ζ)": {"ζ = 0": [0, 0, 0, 107, 107, 116, 148, 148, 175, 221, 270, 270, 301, 324, 324, 335, 335, 336, 336, 364, 392], "ζ = 1/4*": [24, 24, 34, 106, 107, 115, 147, 147, 170, 224, 270, 270, 295, 325, 325, 335, 335, 336, 339, 362, 392], "ζ = 1/2*": [45, 45, 66, 104, 104, 111, 145, 145, 159, 230, 272, 272, 284, 326, 326, 334, 334, 338, 344, 359, 392], "ζ = 3/4*": [61, 61, 92, 101, 101, 107, 143, 143, 146, 236, 273, 273, 273, 328, 328, 334, 334, 342, 348, 353, 392], "ζ = 1": [68, 68, 98, 99, 104, 105, 138, 142, 142, 239, 268, 274, 274, 328, 328, 333, 333, 347, 348, 350, 392]}}, "density_of_states": {"bin_width_cm-1": 20, "percent_of_modes": [0, 0, 2, 6, 7, 12, 6, 6, 3, 1, 0, 4, 5, 6, 4, 0, 18, 11, 8, 1]}, "mean_frequency_cm-1": 228, "mean_frequency_by_element_cm-1": {"Fe": 182, "Ga": 180, "S": 264}, "debye_temperature_of_the_mean_frequency_K": 438, "widest_gap_cm-1": 32, "branch_groups": [{"branches": 9, "range_cm-1": [0, 188], "kinetic_energy_percent": {"Ga": 44, "S": 36, "Fe": 20}}, {"branches": 4, "range_cm-1": [220, 301], "kinetic_energy_percent": {"S": 62, "Fe": 19, "Ga": 19}}, {"branches": 8, "range_cm-1": [318, 392], "kinetic_energy_percent": {"S": 79, "Ga": 16}}], "zero_point_energy_meV_per_atom": 42.5, "vibrational_free_energy_meV_per_atom": {"50 K": 42, "100 K": 39, "200 K": 25, "298 K": 1, "600 K": -114, "1000 K": -325}, "vibrational_entropy_J_per_K_mol_atoms": {"50 K": 2.5, "100 K": 8.3, "200 K": 19.4, "298 K": 27.7, "600 K": 44.1, "1000 K": 56.6}, "isochoric_heat_capacity_J_per_K_mol_atoms": {"50 K": 5.3, "100 K": 11.9, "200 K": 19.5, "298 K": 22.2, "600 K": 24.2, "1000 K": 24.7}, "isochoric_specific_heat_at_298_K_J_per_g_K": 0.48, "mean_on_site_force_constant_N_per_m": {"Fe": 138, "Ga": 178, "S": 151}, "rms_displacement_along_one_axis_at_298_K_Å": {"Fe": 0.101, "Ga": 0.094, "S": 0.097}, "rms_displacement_along_one_axis_at_0_K_Å": {"Fe": 0.048, "Ga": 0.043, "S": 0.051}, "rms_displacement_by_axis_at_298_K_Å": {"Fe": {"c": 0.089, "perpendicular to c": 0.107}, "Ga": {"c": 0.1, "perpendicular to c": 0.091}, "S": {"c": 0.095, "perpendicular to c": 0.097}}}, "ground_state": {"method": "r²SCAN", "program": "dft", "energy_above_hull_meV_per_atom": 0, "magnetic_order": "antiferromagnetic"}, "notes_on_the_results": {"notes": ["The zone's boundary is listed only where a wave doubles the cell. The softest mode there has 40% of its kinetic energy on Ga, 34% on S and 26% on Fe. Fe moves furthest.", "The forces are those of its calculated antiferromagnetic order at 0 K.", "The remaining notes are on the crystal's structure and ground state.", "Without a U, the gap in r²SCAN of a compound with moments on an open d shell can be several times too narrow."]}, "run_times": {"this_property": ["r²SCAN single point, 98 runs (spin-polarised): from 30 s (14 atoms, 192 k-points) to 1.9 min (28 atoms, 96 k-points) on 16 vCPUs (AMD EPYC), summing to 1.7 h.", "PBEsol+U single point, 4 runs (14 atoms, spin-polarised): from 9 s (25 k-points, light settings) to 13 s (30 k-points) on 4 vCPUs (AMD EPYC), summing to 41 s.", "PBEsol+U single point (14 atoms, 144 k-points, spin-polarised): 12 s on 16 vCPUs (AMD EPYC).", "PBEsol+U search for the lowest filling of the orbitals, 2 runs (14 atoms, 15 k-points, spin-polarised, light settings): 11 s each on 4 vCPUs (AMD EPYC).", "PBEsol+U relaxation (14 atoms, 30 k-points, spin-polarised, 6 steps): 17 s on 16 vCPUs (AMD EPYC).", "PBEsol+U single point with band energies, 2 runs (14 atoms, 144 k-points, spin-polarised): 8 s (bands at 5 k-points) and 27 s (bands at 77 k-points) on 16 vCPUs (AMD EPYC).", "PBEsol+U DFPT permittivity and Born charges with their ground state (14 atoms, 64 k-points, further k-points of its own for the field's response, spin-polarised): 84 s on 16 vCPUs (AMD EPYC).", "phonopy, phonon spectrum and thermal properties from given force constants (7 atoms): 3 s on 4 vCPUs (AMD EPYC).", "phonopy, phonon density of states from given force constants (7 atoms): 2 s on 4 vCPUs (AMD EPYC).", "phonopy, phonon dispersion from given force constants (7 atoms): 2 s on 4 vCPUs (AMD EPYC).", "Together these used 28 vCPU-hours."]}}